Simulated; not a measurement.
{"formula": "RbNa5P2", "space_group": "Immm", "property": "relaxed structure and formation energy", "method": {"name": "r²SCAN+rVV10", "program": "dft"}, "notes": ["A learned potential took the relaxation's first steps, and DFT finished it. No distortion of lower symmetry was looked for, except any that an order of spins or orbitals brings, so the crystal may be unstable against one.", "The hull is built from a list of measured and predicted phases of these elements, in the same method. Most of those were relaxed by a learned potential and then loosely by DFT, which in a few left the potential's cell as it was.", "A label such as Na1 counts that element's sites, in the structure's order.", "The formation energy is relative to bcc Rb, bcc Na and black P (measured enthalpies usually start from red P or else from white P, which lies higher).", "Our list of phases has no other structure of this formula, so none was compared."], "caution": "Some of these results are doubtful; see the notes after them.", "structure": {"cell": {"a": 4.864, "b": 8.689, "c": 11.214}, "sites": [["Rb", "2a", 0, 0, 0], ["Na", "2d", 0.5, 0, 0.5], ["Na", "8l", 0, 0.1765, 0.3025], ["P", "4j", 0.5, 0, 0.2557]], "relaxed_in": "r²SCAN+rVV10", "before_relaxation": {"source": "a calculated one from the Alexandria database", "space_group": "Immm", "cell": {"a": 4.895, "b": 8.782, "c": 11.365}, "sites": [["Rb", "2a", 0, 0, 0], ["Na", "2d", 0.5, 0, 0.5], ["Na", "8l", 0, 0.1772, 0.3051], ["P", "4j", 0.5, 0, 0.2563]]}}, "values": {"formation_energy_eV_per_atom": -0.398, "energy_above_hull_meV_per_atom": 43, "cohesive_energy_eV_per_atom": 2.1, "band_gap_eV": 0.29, "gap_is_direct": true, "least_direct_gap_eV": 0.29, "density_g_per_cm3": 1.84, "volume_Å3_per_atom": 29.62, "magnetic_order": "none", "dimensions_of_bonding": 3, "is_polar": false, "nearest_neighbours_Å": {"Na–P": 2.74, "Rb–Na": 3.72}, "neighbours": {"Rb": "14 Na (4 at 3.72, 8 at 4.33 and 2 at 4.34 Å) and 4 P at 3.76 Å", "Na1": "2 P at 2.74 Å (180° apart), 8 Na at 3.63 Å and 2 Rb at 4.34 Å", "Na2": "3 P (1 at 2.89 and 2 at 2.92 Å), 5 Na (2 at 2.99, 1 at 3.07 and 2 at 3.63 Å) and 3 Rb (1 at 3.72 and 2 at 4.33 Å)", "P": "7 Na (1 at 2.74, 2 at 2.89 and 4 at 2.92 Å) and 2 Rb at 3.76 Å"}, "lowest_mixture_of_other_formulas": [{"formula": "Na3P", "space_group": "P6_3/mmc", "share_of_atoms": 0.75, "formation_energy_eV_per_atom": -0.464, "structure_is_from": "the Materials Project"}, {"formula": "Rb2NaP", "space_group": "P6_3/mmc", "share_of_atoms": 0.25, "formation_energy_eV_per_atom": -0.372, "structure_is_from": "Alexandria"}], "energy_above_that_mixture_meV_per_atom": 43}, "notes_on_the_results": {"notes": ["With a gap as narrow as this crystal's, r²SCAN+rVV10 can put the wrong valley lowest, as it does in Ge.", "Through its 2 P, Na1 shares corners with 12 Na (Na–P–Na 80 to 103°). Through its 3 P, Na2 shares edges with 3 Na, and corners with 12 Na (Na–P–Na 80 to 159°). That count leaves out Rb.", "The relaxed crystal is itself among the listed phases, one from Alexandria.", "No moments survive from a start with parallel spins.", "The band gap is direct, at Γ.", "In r²SCAN+rVV10, a gap as narrow as this crystal's is often half the real one, or less."], "on_the_method": {"known_error": "On compounds with a large volume per atom in our tests, it missed measured formation enthalpies by 0.06 eV per atom and volumes by 1.7% on average. Its competing phases and elements may have used any of our builds. Put on one zero, their energies agreed within 0.13 meV per atom in nine of ten, but about one magnetic run in fifty ended in another state."}}, "run_times": {"relaxation_and_ground_state": ["The learned potential PET-MAD, first guess at the structure, which DFT may not use (8 atoms): 12 s on 4 vCPUs (Intel Xeon).", "r²SCAN+rVV10 single point, 4 runs (8 atoms): from 6 s (45 k-points, light settings) to 11 s (192 k-points) on 4 vCPUs (Intel Xeon), summing to 36 s.", "r²SCAN+rVV10 relaxation (8 atoms, 80 k-points, 5 steps): 5 s on 16 vCPUs (Intel Xeon).", "r²SCAN+rVV10 single point with band energies (8 atoms, 135 k-points, bands at 116 k-points): 7 s on 16 vCPUs (Intel Xeon).", "r²SCAN+rVV10 single point with band energies (8 atoms, 135 k-points, bands at 4 k-points): 9 s on 4 vCPUs (Intel Xeon).", "Together these used 7.0 vCPU-minutes."]}}